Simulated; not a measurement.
{"material": "amorphous Ge₃₈As₂₈Se₃₄", "nominal_atomic_percent": {"As": 28.0, "Ge": 38.0, "Se": 34.0}, "how_its_cells_were_made": "A learned potential (a NEP) cooled 6 melts of about 100 atoms (starting temperature 1200 K) at 0.7 K/ps, under 0.3 GPa, and another, PET-MAD, annealed them. VASP, in r²SCAN+rVV10 without spin, then relaxed each glass's atoms and volume at 0 K. The melts were cooled under a load, which was chosen to bring six trial glasses near their measured densities. So fast a quench leaves more disorder than a real glass has, and the composition may really crystallise or unmix.", "cell": "Number 5 of 6. One cell's values scatter about the glass's.", "atoms_in_the_cell": {"As": 28, "Ge": 38, "Se": 34}, "structure": {"method": "A learned potential's quench, last relaxed in r²SCAN+rVV10 by our DFT code.", "cubic_cell_side_angstrom": 13.689, "positions_angstrom": {"As": [[1.92, 10.16, 8.21], [2.19, 12.64, 7.83], [11.33, 10.42, 13.52], [12.41, 8.88, 7.9], [5.45, 9.86, 10.69], [0.09, 13.52, 11.76], [3.71, 11.17, 0.54], [10.02, 1.99, 12.3], [9.71, 11.38, 7.91], [8.88, 10.88, 10.16], [0.18, 4.79, 7.26], [11.4, 13.69, 12.57], [13.55, 5.07, 9.67], [5.42, 5.88, 10.33], [8.41, 13.52, 5.02], [9.26, 1.45, 9.25], [0.38, 8.25, 11.48], [11.91, 2.04, 4.44], [11.23, 4.38, 9.83], [13.24, 2.4, 1.76], [11.59, 3.85, 12.18], [11.89, 7.95, 10.21], [11.38, 2.38, 8.41], [3.92, 13.64, 0.1], [3.81, 13.49, 11.33], [0.43, 1.94, 5.58], [8.44, 7.49, 1.92], [3.25, 6.75, 9.54]], "Ge": [[6.3, 7.76, 0.75], [6.71, 6.51, 8.15], [8.22, 4.0, 8.87], [1.85, 6.15, 11.66], [5.99, 10.27, 0.98], [7.76, 7.84, 4.36], [9.99, 9.04, 7.25], [4.06, 9.05, 8.79], [1.36, 1.64, 3.27], [7.37, 5.0, 5.71], [10.95, 13.45, 4.69], [6.46, 13.48, 13.63], [0.75, 13.18, 5.76], [4.28, 12.48, 6.57], [4.48, 6.11, 1.3], [12.48, 0.12, 1.06], [8.54, 1.39, 6.89], [7.73, 11.59, 6.46], [6.45, 4.04, 0.34], [8.73, 13.26, 11.15], [0.65, 4.02, 0.02], [13.06, 8.71, 0.09], [9.34, 9.0, 0.2], [4.29, 12.72, 3.28], [13.37, 7.03, 2.81], [10.0, 2.97, 5.73], [1.42, 10.35, 10.63], [13.29, 7.05, 6.5], [5.47, 7.73, 12.0], [3.07, 3.92, 0.9], [9.66, 2.07, 1.22], [11.13, 10.19, 11.05], [0.94, 2.88, 10.01], [3.63, 11.07, 11.78], [9.61, 5.12, 12.87], [2.72, 6.35, 4.57], [6.61, 10.12, 4.72], [2.58, 5.0, 7.82]], "Se": [[3.55, 2.52, 2.84], [4.12, 10.69, 4.93], [0.6, 12.42, 0.18], [7.67, 4.14, 11.88], [8.43, 3.45, 4.01], [13.3, 1.12, 9.04], [12.98, 11.53, 10.18], [11.06, 12.5, 2.48], [12.38, 12.06, 6.08], [11.86, 6.7, 4.6], [12.12, 6.63, 0.83], [8.84, 7.64, 8.83], [6.63, 2.83, 7.29], [6.35, 0.38, 11.17], [7.79, 10.7, 13.11], [7.12, 1.79, 1.24], [9.73, 5.06, 6.87], [5.4, 8.28, 7.02], [1.51, 12.87, 3.44], [9.58, 4.56, 1.46], [4.71, 0.6, 5.16], [1.61, 8.09, 5.71], [3.06, 2.94, 8.94], [3.29, 7.59, 13.22], [6.05, 12.23, 8.09], [9.25, 7.35, 12.1], [9.67, 9.34, 4.87], [0.67, 9.09, 2.08], [7.0, 11.56, 2.79], [1.2, 5.2, 3.16], [4.49, 3.28, 12.79], [1.36, 2.16, 12.23], [3.86, 4.72, 5.87], [4.3, 7.48, 3.28]]}}, "density": {"method": "The volume that VASP's r²SCAN+rVV10 gave after the learned potential's quench.", "known_error": "It was about 4% under the measured density in 32 chalcogenide glasses and films.", "g_per_cm3": 4.88}, "thermal_conductivity": {"method": "Calculated by the harmonic theory of Allen and Feldman, in r²SCAN+rVV10 without spin, by our plane-wave PAW DFT code. That relaxed the cell's atoms again at its volume, to 0.003 eV/Å, and found its force constants by perturbation theory, at 300 eV and Γ. They were interpolated to 4×4×4 wavevectors, with the long-ranged forces of the Born charges. A mode's diffusivity sums its couplings to the others by the heat flux, and we gave that sum's delta function a Gaussian's standard deviation of 0.46 meV, which is four spacings of the lower half of the modes. The modes have Bose–Einstein statistics, and the structure is frozen at every temperature. Anharmonicity, the long free paths of sound waves, any electrons' heat and a film's interfaces are left out.", "known_error": "It usually reads low, and it failed its check on changes. For about 35 chalcogenide glasses and films at room temperature, it gave a median of about 0.75 of the measured value, and 0.6 to 1.15 for eight in ten. Most bulk selenides read about 0.7, as did Ge₂Sb₂Te₅, the best-measured film, while one laboratory's films and two Te-rich glasses mostly read high. It followed the changes among bulk Ge–Ga–Se glasses, but among like tellurides it did worse than assuming none. Other temperatures are unchecked, and many such glasses soften or crystallise below 600 K.", "at_300_k_w_per_m_k": 0.204, "along_x_y_and_z_at_300_k_w_per_m_k": [0.21, 0.176, 0.227], "by_temperature_w_per_m_k": {"100 K": 0.179, "150 K": 0.193, "200 K": 0.2, "250 K": 0.203, "300 K": 0.204, "400 K": 0.206, "500 K": 0.207, "600 K": 0.208}}, "dielectric_response": {"method": "Perturbation theory in r²SCAN+rVV10 by our DFT code, on one shifted k-point, with the ions' part from the harmonic modes at Γ. One soft mode can dominate that part in a cell.", "known_error": "These weren't checked against measurements, and defect levels in a quenched cell's gap can inflate them. In 99 chalcogenide cells the electronic constant was a median 6% above that of a method in VASP, and the static one 9%. In this cell, the program warned that the k-points may be too few for this response.", "electronic_dielectric_constant": 15.7, "static_dielectric_constant": 23.0, "mean_born_charges_e": {"As": -0.42, "Ge": 2.09, "Se": -1.99}}, "run_times": ["r²SCAN+rVV10 relaxation, perturbation theory with a field and Allen–Feldman sums in our DFT code (100 atoms): 982 s on 16 vCPUs (AMD EPYC)."]}